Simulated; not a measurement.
{"formula": "Ba2AlAmO5", "space_group": "P2_1", "property": "Bader charges", "method": {"name": "r²SCAN, with Bader's analysis of the density", "program": "our DFT code", "known_error": "In our tests on over 100 crystals, our DFT code's and VASP's mean charges of an element differed by 0.01 e in the median, and by about 0.3 e at most, in perchlorates, where our DFT code's match a calculation with all the electrons."}, "notes": ["Sites are numbered by element in the order of the structure's list, and are given only where an element's atoms differ by 0.05 e or more.", "A Bader charge is not an oxidation state: in a salt it's usually smaller, and in an alloy it also counts how the atoms share the space.", "Our own script averages the atoms' charges, and gives any maximum of the density on a bond between two like atoms of a non-metal or metalloid to those atoms.", "The values leave out spin–orbit coupling.", "The remaining notes are on the crystal's structure and ground state.", "Nearly all the compounds of Am from which the hull is built are copies of like elements' compounds, so a missing competing phase is likelier than usual.", "A partly filled 5f shell has several states in r²SCAN, and a calculation can end in one that is up to 0.1 eV per atom above the lowest, with another gap and another ranking of the magnetic orders. In our tests against measurement, r²SCAN bound trivalent americium too weakly, by about 0.8 eV for each Am atom, and tetravalent by 0.4. So it can make americium divalent where it really isn't.", "The ground state's moments on americium are the spins alone, without the orbital moments that spin–orbit coupling brings. In trivalent americium, the usual kind, the orbital moment cancels the spin, so americium may really have no moment.", "r²SCAN puts the filled 5f levels of americium too high and the empty ones too low, so the real gap may be much wider than r²SCAN's, as it was by 1.5 to 2 eV in our tests of three dioxides.", "The ground state's two gaps alone don't show whether spin–orbit coupling has inverted the bands.", "With spin–orbit coupling a gap in r²SCAN is usually too narrow, unless the bands are inverted, so it needn't be nearer the real one than the gap without.", "r²SCAN can choose the wrong magnetic order, or give one to a crystal that really has none."], "caution": "The crystal's structure or ground state is in some doubt; see the notes after the results.", "structure": {"cell": {"a": 7.31, "b": 6.094, "c": 7.503, "beta": 117.1}, "sites": [["Ba", "2a", 0.1296, -0.0017, 0.3958], ["Ba", "2a", 0.3104, 0.5, 0.1369], ["Al", "2a", 0.1653, 0.9895, 0.8399], ["Am", "2a", 0.4021, 0.4992, 0.6618], ["O", "2a", 0.0952, 0.5139, 0.3425], ["O", "2a", 0.2119, 0.0105, 0.091], ["O", "2a", 0.2445, 0.7295, 0.7926], ["O", "2a", 0.298, 0.1968, 0.7812], ["O", "2a", 0.4957, 0.7702, 0.504]], "relaxed_in": "r²SCAN", "starting_structure": "a guess, made by putting other elements into another crystal's structure, with its cell estimated from like compounds, by learned potentials and a fit to DFT's volumes"}, "values": {"mean_charges_e": {"Ba": 1.55, "Al": 2.54, "Am": 1.99, "O": -1.53}, "charges_of_unlike_sites_e": {"O1": -1.57, "O2": -1.59, "O3": -1.56, "O4": -1.56, "O5": -1.35}, "mean_basin_volumes_Å3": {"Ba": 24.1, "Al": 3.6, "Am": 17.6, "O": 15.9}}, "ground_state": {"method": "r²SCAN", "program": "our DFT code", "energy_above_hull_meV_per_atom": 3, "magnetic_order": "ferromagnetic", "kind_of_order_is_decided_in_this_method": false}, "notes_on_the_results": {"notes": ["The remaining notes are on the crystal's structure and ground state.", "The magnetic order is undecided, since the lowest states are too close to rank with confidence."]}, "run_times": {"this_property": ["Our DFT code, r²SCAN single point with Bader charges (18 atoms, 192 k-points, spin-polarised): 3.6 min on 16 vCPUs (Intel Xeon)."]}}